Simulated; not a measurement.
{"formula": "Li2TaVS4", "space_group": "P-6m2", "property": "Bader charges", "method": {"name": "r²SCAN, with Bader's analysis of the density", "program": "our DFT code", "known_error": "In our tests on over 100 crystals, our DFT code's and VASP's mean charges of an element differed by 0.01 e in the median, and by about 0.3 e at most, in perchlorates, where our DFT code's match a calculation with all the electrons."}, "notes": ["Sites are numbered by element in the order of the structure's list, and are given only where an element's atoms differ by 0.05 e or more.", "A Bader charge is not an oxidation state: in a salt it's usually smaller, and in an alloy it also counts how the atoms share the space.", "Our own script averages the atoms' charges, and gives any maximum of the density on a bond between two like atoms of a non-metal or metalloid to those atoms.", "Electrons between the atoms, as in an electride, count as an atom's unless the density has a maximum there.", "The values leave out spin–orbit coupling.", "The remaining notes are on the crystal's structure and ground state.", "A non-collinear magnetic order, of which none was calculated, may be lower.", "r²SCAN can give a metal moments that are too large, or that the real one lacks, and can choose the wrong order."], "caution": "The crystal's structure or ground state is in some doubt; see the notes after the results.", "structure": {"cell": {"a": 3.333, "c": 12.767}, "sites": [["Li", "2g", 0, 0, 0.2539], ["Ta", "1a", 0, 0, 0], ["V", "1b", 0, 0, 0.5], ["S", "2h", "1/3", "2/3", 0.1234], ["S", "2i", "2/3", "1/3", 0.3853]], "relaxed_in": "r²SCAN", "starting_structure": "a calculated one from the Open Quantum Materials Database"}, "values": {"mean_charges_e": {"Li": 0.89, "Ta": 1.6, "V": 1.45, "S": -1.21}, "charges_of_unlike_sites_e": {"S1": -1.24, "S2": -1.18}, "mean_basin_volumes_Å3": {"Li": 3.4, "Ta": 13.4, "V": 9.8, "S": 23.2}}, "ground_state": {"method": "r²SCAN", "program": "our DFT code", "energy_above_hull_meV_per_atom": 18, "magnetic_order": "antiferromagnetic"}, "notes_on_the_results": {"notes": ["The remaining notes are on the crystal's structure and ground state.", "In its magnetic order, a distortion shifts atoms by up to 0.01 Å, which is averaged out in the structure that is given.", "The ground state's bands, in r²SCAN, touch or overlap only slightly, and that functional can close a real gap."]}, "run_times": {"this_property": ["Our DFT code, r²SCAN single point with Bader charges (32 atoms, 256 k-points, spin-polarised): 80 s on 16 vCPUs (AMD EPYC)."]}}